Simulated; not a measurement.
{"property": "formation energy and charge levels of a defect in a 2D semiconductor or insulator", "host": "monolayer SnSe (puckered)", "formula": "SnSe", "defect": "Ga on a site of Sn", "symbol": "Ga_Sn", "series": ["Atoms on a site of Sn, in monolayer SnSe, with what is put in changing", "Monolayers with Ga on the site of a cation, with the host changing"], "method": "Plane-wave PAW DFT in our DFT code, on a free-standing monolayer that repeats only in its plane, with no symmetry and no vibrations. r²SCAN+rVV10 made 102 rough relaxations in a cell of 48 sites at one k-point, from different sites, remade bonds, random moves and net spins, and from the lowest neutral shapes among 120 relaxations in the learned potential PET-MAD and in another. r²SCAN+rVV10 relaxed the lowest few at each charge in the main cell of 100 sites at Γ, and HSE06, which has no dispersion here, relaxed the lowest few of those, and each charge's shape at the next. r²SCAN+rVV10 also tried HSE06's lowest. rev-vdW-DF2 relaxed only r²SCAN+rVV10's lowest, or failing that HSE06's. Each of these three functionals has its own lattice, which is held. Forces were brought under 0.025 eV/Å. The charges from −2 to +2 were tried. The screened hybrid is a single point on HSE06's structure. It is r²SCAN with a share of exact exchange that follows the sheet's calculated screening, from 7% at short range to 100% at long range. Spin–orbit coupling is only in the values that name it, which are single points with any moment along the normal. Each listed charge's lowest state in the main cell was tested by our DFT code's search for lower electronic states. A charged cell is corrected to a lone defect by our own form of the dielectric-slab correction (after Komsa and others, Phys. Rev. X 4, 031044), with r²SCAN+rVV10's static polarisabilities and the far atoms' potentials. VASP 6.6.1 repeated r²SCAN+rVV10's structures as single points.", "lab_check_and_known_error": "This kind missed its lab check for levels, sites and ionisation energies, and passed it for the type of doping. The levels were measured by tunnelling in Mo and W dichalcogenides on substrates, while these sheets are free, and are themselves uncertain by 0.1 to 0.35 eV. With spin–orbit shifts added, HSE06's one-electron levels missed 21 measured depths by 0.30 eV on average (14% of the gap, against a mark of 10%), mostly by being shallower, and ordered 87% of clearly different pairs rightly. Its charge transition levels missed 12 by 0.29 eV (15%), the screened hybrid's by 0.27 (14%), and both ordered only 55% rightly. HSE06 had the measured type of doping in 24 of 26 cases, and the site, shape or spin in 10 of 14, some of them measured on thicker crystals, and two hosts' ionisation energies missed by 3% on average. Before doubtful measurements were set aside those were 25 of 29, 10 of 15 and, for three hosts, 6%. No formation energy was checked against a measurement. In r²SCAN+rVV10, and mostly in Mo and W dichalcogenides, a cell about twice as large moved formation energies and levels by 0.02 eV on average (under 1% of the mean energy or gap), though a shallow carrier's can move by 0.2. In that functional VASP repeated 49 formation energies to 0.02 eV on average (0.7% of their mean size), and 99 levels to under 0.01 eV (0.3% of the gap). In 59 cases from across this kind, a search with three times the starts found an HSE06 state that was over 0.1 eV lower (4% of a typical gap) at 10 of 195 charges, by up to 0.85 eV, though at none in a Mo or W dichalcogenide.", "definitions": "A defect counts as named while its guests stay near their sites and no other atom leaves its own by most of a bond. Other defects of the same atoms, such as swaps, weren't searched in full. Charge transition levels are thermodynamic, between the lowest shapes and spins found at each charge, and include the weakly screened energy of charging a sheet in vacuum. Of the band gaps, only the screened hybrid's and G₀W₀'s have that energy too, so a level just beyond another method's edge (a negative depth) can be inside a free sheet's gap. The screened hybrid's depths can be a few tenths of an eV too large, as its gap is mostly wider than G₀W₀'s and lacks spin–orbit coupling. A substrate or a dielectric would narrow the gap, and make donors and acceptors shallower. A carrier spreads over the cell if its mean weight on the outer half of the atoms is over 60% of that on all. A charge that is only such a carrier isn't counted, and a method that doesn't hold a charge has no value for its levels. A defect that is positive at mid-gap acts as a donor, and one that is negative as an acceptor, while a neutral one may still be a deep trap. There two charges are given where a level lies within 0.1 eV, and a neutral defect's spread carrier counts as given up. The screening length is 2π times the in-plane polarisability. One-electron levels are Kohn–Sham eigenvalues above that method's valence band, aligned by the far atoms with no charge correction. They're among the ten bands on either side of the last filled one, less those that spread over the cell. Without spin or spin–orbit coupling each holds two electrons. HSE06's solid reservoirs have r²SCAN+rVV10's cells, which are scaled to its own minimum unless they hold layers, chains or molecules. In a limit that is rich in one of the host's elements, the monolayer sets the other's, and no further compound is considered. A method in which the monolayer is unstable against its elements has no such limits. Heights count from the bent sheet, and nearest atoms are in Å from the defect's middle, with z along the normal. Moments are Hirshfeld's. A small v is a vacancy.", "notes": ["At the charge +2, r²SCAN+rVV10 didn't hold a further hole at the defect.", "At the charge -2, r²SCAN+rVV10 didn't hold a further electron at the defect."], "host_values": {"lattice_constants_Å": {"HSE06": [4.196, 4.51], "r²SCAN+rVV10": [4.168, 4.492], "rev-vdW-DF2": [4.267, 4.393]}, "bonds_in_HSE06_Å": {"Sn–Se": [2.69, 2.82]}, "band_gap_eV": {"HSE06": 1.6, "screened hybrid": 2.19, "r²SCAN+rVV10": 1.39, "rev-vdW-DF2": 1.01, "r²SCAN+rVV10 with spin–orbit coupling": 1.3, "G₀W₀ from r²SCAN, on HSE06's structure": 2.22}, "valence_band_from_the_vacuum_eV": {"HSE06": -4.77, "screened hybrid": -5.08, "r²SCAN+rVV10": -4.65, "rev-vdW-DF2": -4.53, "r²SCAN+rVV10 with spin–orbit coupling": -4.64}, "static_screening_length_in_r²SCAN+rVV10_Å": 116.7, "carriers_trapped_by_the_perfect_sheet": {"about": "In the same cells and methods, the sheet with no defect was searched for a pair of holes or of electrons that traps itself, from joined atoms and broken bonds, and in HSE06 for a single carrier, from a few distortions. A positive depth means that they are lower trapped than in the band, and a negative one that the state is metastable. No barrier to trapping was calculated, and none of this was checked against a measurement.", "states": [{"carriers": "two electrons", "structure_in_HSE06": "Of the host's atoms, these have drawn together: Se–Sn from 3.37 to 2.87 Å, Se–Sn from 3.37 to 2.95 Å and Sn–Sn from 4.20 to 3.13 Å. Of the host's atoms, these have drawn apart: Se–Sn from 2.82 to 3.43 Å (×2). The sheet bends by 0.4 Å across the cell.", "transition": "(0/-2)", "below_the_conduction_band_eV": {"HSE06": -0.22, "screened hybrid": 0.1, "r²SCAN+rVV10": -0.31}}]}, "formation_energy_eV_per_formula_unit": {"HSE06": -0.79, "r²SCAN+rVV10": -0.65, "rev-vdW-DF2": -0.69}}, "formation_energy_when_neutral_eV": {"from solid Ga (Cmce) and α-Sn": {"HSE06": 0.47, "r²SCAN+rVV10": 0.52, "rev-vdW-DF2": 0.54, "r²SCAN+rVV10 in VASP": 0.54}, "on the two limits": "They are lower bounds, since a guest's own compounds with the host's elements may form first, which can raise them by several eV.", "Sn-rich, with Ga from solid Ga (Cmce)": {"HSE06": 0.47, "r²SCAN+rVV10": 0.52, "rev-vdW-DF2": 0.54}, "Se-rich, with Ga from solid Ga (Cmce)": {"HSE06": -0.31, "r²SCAN+rVV10": -0.13, "rev-vdW-DF2": -0.14}}, "charge_with_the_Fermi_level_at_mid_gap": {"HSE06": "+1 or -1", "screened hybrid": "+1 or -1", "r²SCAN+rVV10": "+1 or -1", "rev-vdW-DF2": "-1"}, "charges_stable_within_the_gap": {"HSE06": [1, -1], "screened hybrid": [1, -1]}, "charge_transition_levels": [{"transition": "(+1/0)", "from_the_vacuum_eV": {"HSE06": -3.88, "screened hybrid": -4.0, "r²SCAN+rVV10": -4.01, "rev-vdW-DF2": -4.11, "r²SCAN+rVV10 with spin–orbit coupling": -4.03, "r²SCAN+rVV10 in VASP": -4.01}, "above_the_valence_band_eV": {"HSE06": 0.9, "screened hybrid": 1.09, "r²SCAN+rVV10": 0.64, "rev-vdW-DF2": 0.43, "r²SCAN+rVV10 with spin–orbit coupling": 0.62}, "below_the_conduction_band_eV": {"HSE06": 0.7, "screened hybrid": 1.1, "r²SCAN+rVV10": 0.75, "rev-vdW-DF2": 0.58, "r²SCAN+rVV10 with spin–orbit coupling": 0.68}, "notes_on_the_results": {"caution": ["In HSE06 the charge 0 is never the lowest (negative U)."]}}, {"transition": "(0/-1)", "from_the_vacuum_eV": {"HSE06": -4.09, "screened hybrid": -4.06, "r²SCAN+rVV10": -4.04, "rev-vdW-DF2": -4.27, "r²SCAN+rVV10 with spin–orbit coupling": -4.04, "r²SCAN+rVV10 in VASP": -4.02}, "above_the_valence_band_eV": {"HSE06": 0.68, "screened hybrid": 1.02, "r²SCAN+rVV10": 0.62, "rev-vdW-DF2": 0.27, "r²SCAN+rVV10 with spin–orbit coupling": 0.6}, "below_the_conduction_band_eV": {"HSE06": 0.92, "screened hybrid": 1.17, "r²SCAN+rVV10": 0.77, "rev-vdW-DF2": 0.74, "r²SCAN+rVV10 with spin–orbit coupling": 0.7}, "notes_on_the_results": {"caution": ["In HSE06 the charge 0 is never the lowest (negative U)."]}}, {"transition": "(+1/-1)", "from_the_vacuum_eV": {"HSE06": -3.98, "screened hybrid": -4.03, "r²SCAN+rVV10": -4.03, "rev-vdW-DF2": -4.19, "r²SCAN+rVV10 with spin–orbit coupling": -4.03, "r²SCAN+rVV10 in VASP": -4.01}, "above_the_valence_band_eV": {"HSE06": 0.79, "screened hybrid": 1.05, "r²SCAN+rVV10": 0.63, "rev-vdW-DF2": 0.35, "r²SCAN+rVV10 with spin–orbit coupling": 0.61}, "below_the_conduction_band_eV": {"HSE06": 0.81, "screened hybrid": 1.14, "r²SCAN+rVV10": 0.76, "rev-vdW-DF2": 0.66, "r²SCAN+rVV10 with spin–orbit coupling": 0.69}}], "agreement_of_the_methods": "HSE06, r²SCAN+rVV10 and rev-vdW-DF2 agree on the sign of the formation energy from the elements, and span 0.07 eV, or 13% of the largest. HSE06, screened hybrid, r²SCAN+rVV10 and rev-vdW-DF2 agree on its charge at mid-gap, though a level lies close to there. From the vacuum, the 4 functionals' (+1/0) levels span 0.23 eV, or 14% of HSE06's gap. From the vacuum, the 4 functionals' (0/-1) levels span 0.23 eV, or 14% of HSE06's gap. From the vacuum, the 4 functionals' (+1/-1) levels span 0.21 eV, or 13% of HSE06's gap.", "states": [{"charge": 1, "method": "HSE06", "net_spin_μB": 0, "structure": "One Ga lies 0.79 Å inwards and 0.27 Å sideways from a site of Sn, with 4 Se at 2.42, 2.46 (×2) and 2.47 Å. Of the host's atoms, these have drawn together: Se–Sn from 3.37 to 2.86 Å. Of the host's atoms, these have drawn apart: Se–Sn from 2.82 to 4.19 Å. The sheet bends by 0.2 Å across the cell.", "Bader_charges_e": ["Ga +1.12"], "one_electron_levels_in_the_gap_eV": {"HSE06": [], "r²SCAN+rVV10 with spin–orbit coupling": []}, "charge_correction_eV": 0.41, "nearest_atoms": ["Ga 0.00 0.00 0.47", "Se -1.97 -1.30 1.13", "Se 1.18 2.02 1.23", "Se -0.27 0.51 -1.88", "Se 1.79 -1.63 0.95", "Se -2.45 2.78 1.00", "Sn 1.81 2.36 -1.45", "Sn 1.93 -2.22 -1.70", "Sn -2.29 -2.07 -1.51", "Sn 3.94 0.18 1.32", "Sn -2.43 2.45 -1.69", "Sn -4.38 0.29 1.32"], "next_states_found": [{"higher_by_eV": {"HSE06": 0.21}, "net_spin_μB": 0, "structure": "One Ga lies 0.87 Å inwards and 0.68 Å sideways from a site of Sn, with 3 Se at 2.32 and 2.35 (×2) Å. The sheet bends by 0.1 Å across the cell."}]}, {"charge": 0, "method": "HSE06", "net_spin_μB": 1, "structure": "One Ga lies 0.44 Å inwards and 0.23 Å sideways from a site of Sn, with 3 Se at 2.48 and 2.55 (×2) Å.", "largest_moments_μB": ["Ga 0.44", "Se 0.12", "Se 0.10", "Se 0.10"], "Bader_charges_e": ["Ga +0.79"], "one_electron_levels_in_the_gap_eV": {"HSE06": ["0.22: up, filled, 54% on Se, 25% on Ga, 20% on Sn", "1.29: down, empty, 45% on Se, 32% on Ga, 23% on Sn"], "r²SCAN+rVV10 with spin–orbit coupling": ["0.21: filled", "1.00: empty"]}, "nearest_atoms": ["Ga 0.00 0.00 0.90", "Se 0.00 0.62 -1.50", "Se 2.00 -1.56 1.15", "Se -2.00 -1.57 1.15", "Se -2.06 2.80 1.15", "Se 2.07 2.80 1.15", "Sn -2.09 -2.04 -1.51", "Sn 2.10 -2.04 -1.51", "Sn -2.11 2.49 -1.53", "Sn 2.11 2.49 -1.53", "Sn 4.15 0.27 1.35", "Sn -4.14 0.27 1.35"], "next_states_found": [{"higher_by_eV": {"HSE06": 0.14}, "net_spin_μB": 1, "structure": "One Se lies 0.48 Å outwards and 1.29 Å sideways from a site of Se, with 1 Ga at 2.42 Å and 2 Sn at 2.77 and 2.89 Å. From it, that site's other neighbours are 1 Sn at 3.86 Å. One Ga lies 0.69 Å inwards and 0.29 Å sideways from a site of Sn, with 4 Se at 2.42 (×2), 2.45 and 2.49 Å. Around a taken site of Se, Sn–Sn has closed from 4.20 to 3.26 Å. Those two sites are 3.36 Å apart."}]}, {"charge": -1, "method": "HSE06", "net_spin_μB": 0, "structure": "One Ga lies on a site of Sn, with 3 Se at 2.77 and 2.93 (×2) Å.", "Bader_charges_e": ["Ga +0.55"], "one_electron_levels_in_the_gap_eV": {"HSE06": [], "r²SCAN+rVV10 with spin–orbit coupling": []}, "charge_correction_eV": 0.45, "nearest_atoms": ["Ga 0.00 0.00 1.49", "Se 0.00 0.31 -1.25", "Se -2.15 -1.98 1.29", "Se 2.15 -1.98 1.29", "Se -2.10 2.59 1.28", "Se 2.10 2.59 1.28", "Sn -2.04 2.16 -1.39", "Sn 2.04 2.16 -1.39", "Sn -2.08 -2.24 -1.36", "Sn 2.08 -2.24 -1.36", "Sn 4.16 -0.10 1.45", "Sn -4.16 -0.10 1.45"]}], "lowest_neutral_shapes_of_the_search": [{"method": "r²SCAN+rVV10, roughly, in the small cell", "above_the_lowest_eV": 0.0, "net_spin_μB": 1, "structure": "One Ga lies 0.44 Å inwards and 0.21 Å sideways from a site of Sn, with 3 Se at 2.47 and 2.55 (×2) Å."}, {"method": "r²SCAN+rVV10, roughly, in the small cell", "above_the_lowest_eV": 0.31, "net_spin_μB": 1, "structure": "One Sn lies 1.46 Å inwards and 0.12 Å sideways from a site of Sn, with 2 Se at 2.70 and 2.76 Å and 2 Sn at 3.12 and 3.32 Å. From it, that site's other neighbours are 1 Se at 3.16 Å. One Se lies 0.81 Å beyond the sheet's outer plane of atoms, bridging two atoms, with 1 Ga at 2.37 Å and 2 Sn at 2.70 and 3.08 Å. One Ga lies 0.51 Å inwards and 0.70 Å sideways from a site of Sn, with 4 Se at 2.37, 2.40, 2.42 and 2.60 Å. From it, that site's other neighbours are 1 Se at 3.98 Å. A site of Se is empty, and around it Sn–Sn is 4.10 Å, against 4.17 Å in the perfect sheet. Of the host's atoms, these have drawn together: Se–Sn from 3.36 to 2.79 Å and Se–Sn from 3.36 to 2.82 Å. Of the host's atoms, these have drawn apart: Se–Sn from 2.81 to 3.34 Å. The sheet bends by 0.3 Å across the cell."}, {"method": "r²SCAN+rVV10, roughly, in the small cell", "above_the_lowest_eV": 0.32, "net_spin_μB": 1, "structure": "One Se lies 0.38 Å beyond the sheet's outer plane of atoms, with 1 Ga at 2.37 Å and 1 Sn at 2.73 Å. One Ga lies 0.71 Å inwards and 0.76 Å sideways from a site of Sn, with 4 Se at 2.37, 2.40, 2.43 and 2.59 Å. From it, that site's other neighbours are 1 Se at 4.00 Å. A site of Se is empty, and around it Sn–Sn is 3.18, 3.76 and 4.09 Å, against 4.17 and 4.23 Å in the perfect sheet. Those two sites are 3.35 Å apart. Of the host's atoms, these have drawn together: Se–Sn from 3.36 to 2.82 Å, Se–Sn from 3.36 to 2.88 Å and Sn–Sn from 4.23 to 3.18 Å. Of the host's atoms, these have drawn apart: Se–Sn from 2.81 to 3.32 Å. The sheet bends by 0.2 Å across the cell."}, {"method": "r²SCAN+rVV10, roughly, in the small cell", "above_the_lowest_eV": 0.59, "net_spin_μB": 1, "structure": "One Ga lies 1.18 Å inwards and 1.17 Å sideways from a site of Sn, with 3 Se at 2.35, 2.40 and 2.47 Å and 1 Sn at 2.92 Å. Of the host's atoms, these have drawn apart: Se–Sn from 2.69 to 3.85 Å."}], "run_times": ["r²SCAN+rVV10 single point in our DFT code (48 atoms): 23 s on 4 vCPUs (AMD EPYC).", "r²SCAN+rVV10 rough relaxations of the search, up to eight in turn, in our DFT code, 18 runs (48 atoms): 94 to 5,363 s each on 4 vCPUs (AMD EPYC, Intel Xeon).", "relaxations with a learned potential, and not DFT (48 atoms): 9 s on one shared H100.", "relaxations with the learned potential PET-MAD, and not DFT (48 atoms): 67 s on 16 vCPUs (Intel Xeon).", "r²SCAN+rVV10 single point in our DFT code, 5 runs (100 atoms): 43 to 168 s each on 16 vCPUs (AMD EPYC, Intel Xeon).", "r²SCAN+rVV10 relaxation in our DFT code, 11 runs (100 atoms): 124 to 719 s each on 16 vCPUs (AMD EPYC, AMD EPYC 9755, Intel Xeon).", "HSE06 single point in our DFT code (100 atoms): 12 s on one H200.", "HSE06 relaxation in our DFT code, 5 runs (100 atoms): 13 to 28 s each on one H100.", "HSE06 relaxation in our DFT code, 3 runs (100 atoms): 328 to 589 s each on 16 vCPUs (AMD EPYC 9755, Intel Xeon, Intel Xeon 6975P-C).", "HSE06 search for a lower electronic state in our DFT code, 3 runs (100 atoms): 32 to 52 s each on one H100.", "r²SCAN+rVV10 search for a lower electronic state in our DFT code, 3 runs (100 atoms): 211 to 491 s each on 16 vCPUs (Intel Xeon).", "screened hybrid single point in our DFT code (100 atoms): 36 s on one H200.", "screened hybrid single point with a search for a lower electronic state in our DFT code, 3 runs (100 atoms): 58 to 108 s each on one H100.", "rev-vdW-DF2 single point in our DFT code (100 atoms): 33 s on 16 vCPUs (AMD EPYC).", "rev-vdW-DF2 relaxation with a search for a lower electronic state in our DFT code, 3 runs (100 atoms): 161 to 351 s each on 16 vCPUs (AMD EPYC, Intel Xeon).", "r²SCAN+rVV10 spin–orbit single point in our DFT code (100 atoms): 15 s on one H200.", "r²SCAN+rVV10 spin–orbit single point with a search for a lower electronic state in our DFT code, 3 runs (100 atoms): 13 to 40 s each on one H100."]}